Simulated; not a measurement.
{"material": "P6₃/mmc WB₂(0001) on P6₃/mmc La(0001)", "family": "joints between two conductors", "design": {"substrate": "La", "film": "WB2", "fit": 1}, "method": "One abrupt interface between two stoichiometric slabs in vacuum, at 0 K, with the film strained to the substrate. Indices are on the axes of each space group's standard setting. Each crystal was relaxed beforehand in r²SCAN+rVV10 in VASP. The learned potential PET-MAD ranked its faces and endings, and with D3 chose the arrangement, and but for magnetic metals and some other magnets set the film's thinning and inner displacements and each slab's far face, which DFT holds as they are. r²SCAN+rVV10 in our DFT code (PAW, 480 eV, dipole correction) relaxed up to 6 Å on each side of the interface, and the same atoms of each slab alone, for up to three pairs of endings. The values are those of the pair with the highest work of separation less the cost of its two cuts, which is the potential's less what the bare slabs gain in DFT.", "check_against_measurements": {"summary": "The works were compared with published values for 30 pairs. The 6 pairs of solid elements, whose values rest on estimated surface energies, were 0.27 J/m² off (root mean square), but the 24 of a metal on a carbide, nitride or boride, mostly measured as liquid drops and then raised by 28% (the median by which the solid metals' calculated surface energies exceed their liquids' measured surface tensions), were 1.3 J/m² too high on average, and their differences hardly beat predicting none (1.15 against 1.26 J/m²). The work functions of 41 faces, nearly all of elements, were 0.31 eV off, and 0.11 eV too low on average. Works between other compounds, and the distance, are unchecked. About a fifth of the library was added after this comparison: most of its magnets, ordered alloys and semimetals, every crystal of over 24 atoms, and those with Pr, Nd or a noble gas.", "properties": {"work of separation": {"bar": "missed, with an error in a change of 1.18 J/m², against a bar of 0.45 and 1.44 for predicting no change", "least_change_taken_as_resolved": "1.45 J/m²"}, "contact potential": {"bar": "missed, with an error in a change of 0.41 eV, against a bar of 0.30 and 0.82 for predicting no change", "least_change_taken_as_resolved": "0.45 eV"}}}, "warnings": ["Nothing tests how far the two crystals would react in time, or whether this interface could be grown. Other faces, endings or oxygen contents can give very different values."], "caution": "Some of these results are doubtful; see the notes after them.", "substrate": {"formula": "La", "space_group": "P6_3/mmc", "lattice_lengths_A": [3.75, 3.75, 11.956], "face": "(0001)", "cells_in_the_ending": 1, "outer_planes_before_relaxing": "La, La at 3.0 Å", "bare_work_function_eV": 3.36}, "film": {"formula": "WB2", "space_group": "P6_3/mmc", "lattice_lengths_A": [3.006, 3.006, 13.93], "face": "(0001)", "cells_in_the_ending": 1, "outer_planes_before_relaxing": "B₂, W at 1.6 Å", "on_the_relaxed_bare_face": "each element's outermost atom lies at a depth of 0.0 Å for B and 1.6 Å for W", "note": "The lattice lengths are the unstrained crystal's, and the bare levels the strained film's.", "bare_work_function_eV": 6.34}, "fit": "13 cells of WB₂(0001) on 9 of La(0001), with [2-750] along [11-20], in 109.6 Å² and 192 atoms; the film is strained by +3.8% and +3.8% in the plane and −1.8% along its normal", "values": {"work_of_separation_J_per_m2": 3.52, "shortest_distance_across_A": 2.61, "contact_potential_eV": 2.98}, "standard_errors": {}, "definitions": {"work_of_separation_J_per_m2": "The energy to part the interface into two relaxed slabs, with the film still strained.", "shortest_distance_across_A": "The shortest distance between an atom of the substrate and one of the film.", "contact_potential_eV": "The film's work function less the substrate's, on the bare faces that join."}, "search": ["the learned potential PET-MAD, with D3's dispersion, relaxed 32 placings of 2 pairs of endings, and has a work of separation of 3.71 J/m² for this one", "La ends, before relaxing and in one cell of its face, in La, La at 3.0 Å", "WB₂ ends, before relaxing and in one cell of its face, in B₂, W at 1.6 Å"], "other_endings": ["in the same DFT with WB₂ ending in W, B at 1.6 Å, B at 2.2 Å, which ranks 0.57 J/m² behind: contact potential +1.52 eV and work of separation 3.00 J/m², with a bare work function of 4.88 eV for WB₂ and W–La nearest across (its joined cell's furthest atom, of La, moved 2.30 Å; less sure, for a rearranged joined cell)"], "bonding": "shortest distance across 2.61 Å (B–La, the film's atom first); contacts within 1.17 times their covalent radii and 0.7 Å of both atoms' shortest: B–La 49.3 per nm² at 2.61–3.09 Å", "structure": {"cell_A": [[11.251, 0.0, 0.0], [-5.625, 9.743, 0.0], [0.0, 0.0, 38.4]], "symbols": "La La La La La La La La La La La La La La La La La La La La La La La La La La La La La La La La La La La La W B B W B B W B B W B B W B B W B B W B B W B B W B B W B B W B B W B B W B B W B B W B B W B B W B B W B B W B B W B B W B B W B B W B B W B B W B B W B B W B B W B B W B B W B B W B B W B B W B B W B B W B B W B B W B B W B B W B B W B B W B B W B B W B B W B B W B B W B B W B B W B B W B B W B B W B B W B B", "substrate_atoms": 36, "positions_from_the_learned_potential_A": [[0.0, 2.16, 7.69], [-5.61, 9.73, 10.46], [0.34, 1.92, 13.2], [3.85, 9.6, 16.44], [-1.87, 5.41, 7.69], [-1.86, 3.24, 10.46], [-2.01, 5.26, 13.39], [6.27, 3.95, 16.44], [-3.75, 8.65, 7.69], [-3.74, 6.48, 10.46], [-2.92, 8.46, 13.27], [6.68, 7.06, 16.46], [3.75, 2.16, 7.69], [-1.86, 9.73, 10.46], [4.13, 1.97, 13.22], [1.82, 0.31, 16.37], [1.88, 5.41, 7.69], [1.89, 3.24, 10.46], [1.63, 5.34, 13.36], [-0.7, 3.05, 16.46], [0.0, 8.65, 7.69], [0.01, 6.48, 10.46], [0.76, 8.47, 13.44], [-1.01, 7.21, 16.39], [7.5, 2.16, 7.69], [1.89, 9.73, 10.46], [7.84, 1.96, 13.32], [5.22, 0.92, 16.44], [5.63, 5.41, 7.69], [5.64, 3.24, 10.46], [5.51, 5.05, 13.38], [2.67, 3.46, 16.42], [3.75, 8.65, 7.69], [3.76, 6.48, 10.46], [4.49, 8.53, 13.37], [3.25, 6.46, 16.48], [7.9, 1.86, 30.71], [7.46, 3.61, 29.26], [7.89, 1.86, 28.6], [7.46, 3.61, 27.0], [9.19, 3.11, 25.49], [7.89, 1.86, 25.49], [7.46, 3.61, 23.96], [7.89, 1.86, 22.42], [7.45, 3.62, 21.76], [7.89, 1.87, 20.24], [9.17, 3.14, 18.72], [7.5, 3.61, 18.71], [5.73, 4.11, 30.71], [5.3, 5.86, 29.26], [5.73, 4.11, 28.6], [5.3, 5.86, 27.0], [7.03, 5.36, 25.49], [5.73, 4.11, 25.49], [5.3, 5.86, 23.96], [5.72, 4.11, 22.4], [5.3, 5.87, 21.72], [5.72, 4.12, 20.18], [7.07, 5.36, 18.65], [5.31, 5.86, 18.54], [4.87, 1.11, 30.71], [4.43, 2.86, 29.26], [4.87, 1.12, 28.6], [4.43, 2.86, 27.0], [6.16, 2.36, 25.49], [4.86, 1.11, 25.49], [4.43, 2.86, 23.96], [4.86, 1.12, 22.39], [4.43, 2.86, 21.72], [4.86, 1.11, 20.17], [6.22, 2.34, 18.65], [4.48, 2.85, 18.53], [3.57, 6.36, 30.71], [3.14, 8.11, 29.26], [3.57, 6.36, 28.6], [3.13, 8.11, 27.0], [4.86, 7.61, 25.49], [3.57, 6.36, 25.49], [3.13, 8.11, 23.96], [3.58, 6.36, 22.39], [3.15, 8.1, 21.74], [3.59, 6.36, 20.18], [4.83, 7.63, 18.54], [3.09, 8.13, 18.64], [2.7, 3.36, 30.71], [2.27, 5.11, 29.26], [2.7, 3.36, 28.6], [2.27, 5.11, 27.0], [4.0, 4.61, 25.49], [2.7, 3.36, 25.49], [2.27, 5.11, 23.96], [2.71, 3.36, 22.38], [2.29, 5.1, 21.74], [2.72, 3.35, 20.15], [4.02, 4.61, 18.56], [2.26, 5.12, 18.62], [1.84, 0.37, 30.71], [1.41, 2.11, 29.26], [1.84, 0.37, 28.6], [1.4, 2.11, 27.0], [3.13, 1.61, 25.49], [1.84, 0.37, 25.49], [1.4, 2.11, 23.96], [1.84, 0.37, 22.37], [1.42, 2.11, 21.72], [1.84, 0.37, 20.14], [3.17, 1.6, 18.51], [1.38, 2.13, 18.52], [1.4, 8.61, 30.71], [6.6, 0.62, 29.26], [1.4, 8.61, 28.6], [6.6, 0.61, 27.0], [8.33, 0.12, 25.49], [1.4, 8.61, 25.49], [6.6, 0.61, 23.96], [1.4, 8.61, 22.42], [6.58, 0.62, 21.75], [1.4, 8.61, 20.24], [8.3, 0.13, 18.75], [6.63, 0.59, 18.67], [0.54, 5.61, 30.71], [0.11, 7.36, 29.26], [0.54, 5.61, 28.6], [0.1, 7.36, 27.0], [1.84, 6.86, 25.49], [0.54, 5.61, 25.49], [0.11, 7.36, 23.96], [0.54, 5.6, 22.42], [0.1, 7.36, 21.76], [0.56, 5.59, 20.24], [1.81, 6.86, 18.71], [0.13, 7.33, 18.73], [-0.33, 2.61, 30.71], [-0.76, 4.36, 29.26], [-0.33, 2.61, 28.6], [-0.76, 4.36, 27.0], [0.97, 3.86, 25.49], [-0.33, 2.61, 25.49], [-0.76, 4.36, 23.96], [-0.32, 2.61, 22.4], [-0.76, 4.35, 21.76], [-0.31, 2.6, 20.19], [0.95, 3.89, 18.62], [-0.77, 4.4, 18.69], [4.43, 9.36, 30.71], [9.63, 1.36, 29.26], [4.43, 9.36, 28.6], [9.62, 1.36, 27.0], [0.1, 0.87, 25.49], [4.43, 9.36, 25.49], [9.63, 1.36, 23.96], [4.44, 9.36, 22.39], [9.64, 1.36, 21.74], [4.45, 9.36, 20.18], [0.06, 0.9, 18.53], [9.58, 1.41, 18.64], [-1.62, 7.86, 30.71], [-2.06, 9.61, 29.26], [-1.63, 7.86, 28.6], [-2.06, 9.61, 27.0], [-0.33, 9.11, 25.49], [-1.63, 7.86, 25.49], [-2.06, 9.61, 23.96], [-1.63, 7.87, 22.41], [-2.07, 9.62, 21.72], [-1.64, 7.88, 20.2], [-0.29, 9.06, 18.63], [-2.02, 9.57, 18.54], [-2.49, 4.86, 30.71], [-2.92, 6.61, 29.26], [-2.49, 4.86, 28.6], [-2.92, 6.61, 27.0], [-1.19, 6.11, 25.49], [-2.49, 4.86, 25.49], [-2.92, 6.61, 23.96], [-2.5, 4.87, 22.42], [-2.94, 6.63, 21.74], [-2.49, 4.88, 20.25], [-1.18, 6.09, 18.76], [-2.88, 6.59, 18.61], [6.6, 7.11, 30.71], [-5.09, 8.86, 29.26], [6.6, 7.11, 28.6], [-5.09, 8.86, 27.0], [-3.36, 8.36, 25.49], [6.6, 7.11, 25.49], [-5.09, 8.86, 23.96], [6.59, 7.12, 22.38], [-5.08, 8.86, 21.72], [6.59, 7.13, 20.16], [-3.33, 8.34, 18.57], [-5.12, 8.88, 18.53]], "relaxed_positions_A": [[0.0, 2.16, 7.69], [-5.61, 9.73, 10.46], [1.69, 1.16, 13.32], [4.94, 9.4, 16.95], [-1.87, 5.41, 7.69], [-1.86, 3.24, 10.46], [-0.12, 4.42, 13.43], [6.91, 3.86, 16.97], [-3.75, 8.65, 7.69], [-3.74, 6.48, 10.46], [-1.98, 7.68, 13.35], [7.53, 6.9, 16.92], [3.75, 2.16, 7.69], [-1.86, 9.73, 10.46], [5.43, 1.16, 13.32], [2.74, 0.22, 16.86], [1.88, 5.41, 7.69], [1.89, 3.24, 10.46], [3.68, 4.32, 13.31], [0.19, 2.83, 16.97], [0.0, 8.65, 7.69], [0.01, 6.48, 10.46], [1.85, 7.66, 13.48], [-0.38, 7.25, 16.93], [7.5, 2.16, 7.69], [1.89, 9.73, 10.46], [9.2, 1.17, 13.42], [6.17, 0.81, 16.93], [5.63, 5.41, 7.69], [5.64, 3.24, 10.46], [7.42, 4.33, 13.32], [3.5, 3.3, 16.94], [3.75, 8.65, 7.69], [3.76, 6.48, 10.46], [5.56, 7.61, 13.35], [4.08, 6.34, 16.97], [8.77, 1.74, 31.17], [8.33, 3.48, 29.72], [8.77, 1.74, 29.06], [8.33, 3.48, 27.47], [10.06, 2.98, 25.95], [8.77, 1.74, 25.95], [8.33, 3.48, 24.42], [8.76, 1.74, 22.87], [8.32, 3.49, 22.2], [8.75, 1.73, 20.71], [10.04, 3.01, 19.2], [8.37, 3.47, 19.15], [6.6, 3.98, 31.17], [6.17, 5.73, 29.72], [6.6, 3.98, 29.06], [6.17, 5.73, 27.47], [7.9, 5.23, 25.95], [6.6, 3.98, 25.95], [6.17, 5.73, 24.42], [6.59, 3.99, 22.83], [6.17, 5.73, 22.17], [6.6, 3.98, 20.64], [7.94, 5.21, 19.08], [6.17, 5.73, 19.0], [5.74, 0.99, 31.17], [5.31, 2.74, 29.72], [5.74, 0.99, 29.06], [5.3, 2.73, 27.47], [7.03, 2.24, 25.95], [5.74, 0.99, 25.95], [5.3, 2.73, 24.42], [5.73, 0.99, 22.83], [5.3, 2.73, 22.17], [5.72, 0.97, 20.64], [7.1, 2.21, 19.1], [5.35, 2.72, 18.98], [4.44, 6.23, 31.17], [4.01, 7.98, 29.72], [4.44, 6.23, 29.06], [4.0, 7.98, 27.47], [5.74, 7.48, 25.95], [4.44, 6.23, 25.95], [4.01, 7.98, 24.42], [4.44, 6.24, 22.83], [4.02, 7.98, 22.19], [4.45, 6.23, 20.64], [5.7, 7.5, 18.98], [3.95, 8.0, 19.09], [3.57, 3.23, 31.17], [3.14, 4.98, 29.72], [3.57, 3.23, 29.06], [3.14, 4.98, 27.47], [4.87, 4.48, 25.95], [3.57, 3.23, 25.95], [3.14, 4.98, 24.42], [3.58, 3.23, 22.82], [3.16, 4.97, 22.19], [3.58, 3.22, 20.62], [4.89, 4.48, 19.0], [3.12, 4.99, 19.09], [2.71, 0.24, 31.17], [2.28, 1.99, 29.72], [2.71, 0.24, 29.06], [2.27, 1.98, 27.47], [4.01, 1.49, 25.95], [2.71, 0.24, 25.95], [2.28, 1.99, 24.42], [2.7, 0.24, 22.81], [2.28, 1.98, 22.17], [2.72, 0.24, 20.6], [4.04, 1.46, 18.97], [2.26, 2.01, 18.99], [2.28, 8.48, 31.17], [7.47, 0.49, 29.72], [2.27, 8.48, 29.06], [7.47, 0.48, 27.47], [9.2, -0.01, 25.95], [2.27, 8.48, 25.95], [7.47, 0.49, 24.42], [2.27, 8.48, 22.87], [7.46, 0.49, 22.2], [2.27, 8.49, 20.71], [9.17, 0.0, 19.18], [7.5, 0.46, 19.16], [1.41, 5.48, 31.17], [0.98, 7.23, 29.72], [1.41, 5.48, 29.06], [0.98, 7.23, 27.47], [2.71, 6.73, 25.95], [1.41, 5.48, 25.95], [0.98, 7.23, 24.42], [1.41, 5.48, 22.86], [0.97, 7.23, 22.21], [1.42, 5.48, 20.7], [2.68, 6.74, 19.19], [1.0, 7.2, 19.17], [0.54, 2.48, 31.17], [0.11, 4.23, 29.72], [0.54, 2.49, 29.06], [0.11, 4.23, 27.47], [1.84, 3.73, 25.95], [0.54, 2.48, 25.95], [0.11, 4.23, 24.42], [0.55, 2.48, 22.84], [0.11, 4.23, 22.21], [0.55, 2.48, 20.66], [1.81, 3.77, 19.08], [0.1, 4.26, 19.17], [5.3, 9.23, 31.17], [10.5, 1.24, 29.72], [5.3, 9.23, 29.06], [10.5, 1.23, 27.47], [0.98, 0.74, 25.95], [5.3, 9.23, 25.95], [10.5, 1.24, 24.42], [5.31, 9.23, 22.83], [10.51, 1.23, 22.2], [5.31, 9.24, 20.63], [0.94, 0.77, 18.98], [10.45, 1.28, 19.09], [-0.75, 7.73, 31.17], [-1.19, 9.48, 29.72], [-0.75, 7.73, 29.06], [-1.19, 9.48, 27.47], [0.54, 8.98, 25.95], [-0.75, 7.73, 25.95], [-1.19, 9.48, 24.42], [-0.76, 7.74, 22.84], [-1.2, 9.48, 22.17], [-0.77, 7.73, 20.66], [0.6, 8.93, 19.1], [-1.13, 9.43, 18.97], [-1.62, 4.73, 31.17], [-2.05, 6.48, 29.72], [-1.62, 4.73, 29.06], [-2.05, 6.48, 27.47], [-0.32, 5.98, 25.95], [-1.62, 4.73, 25.95], [-2.05, 6.48, 24.42], [-1.63, 4.74, 22.87], [-2.07, 6.5, 22.19], [-1.64, 4.74, 20.7], [-0.31, 5.95, 19.22], [-2.02, 6.44, 19.07], [7.47, 6.98, 31.17], [-4.21, 8.73, 29.72], [7.47, 6.98, 29.06], [-4.22, 8.73, 27.47], [-2.49, 8.23, 25.95], [7.47, 6.98, 25.95], [-4.22, 8.73, 24.42], [7.46, 6.99, 22.82], [-4.21, 8.73, 22.17], [7.46, 7.0, 20.61], [-2.45, 8.2, 18.99], [-4.23, 8.75, 18.97]], "largest_force_eV_per_A": 0.079}, "notes_on_the_results": {"warnings": ["The joined cell has rearranged, moving an atom of La in La by 2.6 Å, and another search could end elsewhere."]}, "run_times": ["structure search with the learned potential PET-MAD and D3 (192 atoms): 525 s on 16 vCPUs (AMD EPYC).", "r²SCAN+rVV10 relaxation of a slab in our DFT code, 6 runs (156 to 192 atoms): 74 to 3,297 s each on 16 vCPUs (Intel Xeon).", "r²SCAN+rVV10 single point of a slab in our DFT code, 2 runs (192 atoms): 175 to 219 s each on 60 vCPUs (AMD EPYC, Intel Xeon).", "r²SCAN+rVV10 relaxation of a slab in our DFT code (36 atoms): 126 s on 16 vCPUs (AMD EPYC).", "r²SCAN+rVV10 single point of a slab in our DFT code (36 atoms): 155 s on 16 vCPUs (AMD EPYC).", "r²SCAN+rVV10 single point of a slab in our DFT code, 2 runs (156 atoms): 87 to 105 s each on 16 vCPUs (AMD EPYC, Intel Xeon)."]}